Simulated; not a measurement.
{"formula": "KSrBiHfO6", "space_group": "F-43m", "property": "relaxed structure and formation energy", "method": {"name": "r²SCAN", "program": "dft", "known_error": "On oxides and halides in our tests, it missed measured formation enthalpies by 0.07 eV per atom and volumes by 1% on average. Its competing phases and elements may have used any of our builds. Put on one zero, their energies agreed within 0.13 meV per atom in nine of ten, but about one magnetic run in fifty ended in another state."}, "notes": ["A learned potential took the relaxation's first steps, and DFT finished it. No distortion of lower symmetry was looked for, except any that an order of spins or orbitals brings, so the crystal may be unstable against one.", "The values with spin–orbit coupling rest on a further run, with no atom moved. All the others leave it out. In our tests on four compounds of Pb, formation energies lay 0.12 eV per atom below measured enthalpies on average without the coupling, and 0.03 below with it.", "The hull is built from a list of measured and predicted phases of these elements, in the same method. Most of those were relaxed by a learned potential and then loosely by DFT, which in a few left the potential's cell as it was.", "In our tests the cohesive energies of 22 transition metals missed by 0.4 eV per atom on average, and a compound carries its elements' errors in proportion.", "Without spin–orbit coupling, which lowers free atoms of Tl, Pb, Bi and Po, the cohesive energy is too high.", "Our list of phases has no other structure of this formula, so none was compared.", "The relaxed crystal is itself among the listed phases, one from the Materials Project.", "The gap in r²SCAN is typically 20 to 30% too narrow, by our tests."], "values": {"formation_energy_eV_per_atom": -2.448, "energy_above_hull_meV_per_atom": 22, "cohesive_energy_eV_per_atom": 5.28, "band_gap_eV": 2.15, "gap_is_direct": false, "least_direct_gap_eV": 2.2, "density_g_per_cm3": 7.17, "volume_Å3_per_atom": 14.13, "magnetic_order": "none", "formation_energy_with_spin_orbit_eV_per_atom": -2.399, "band_gap_with_spin_orbit_eV": 2.19, "least_direct_gap_with_spin_orbit_eV": 2.24, "dimensions_of_bonding": 3, "is_polar": false, "nearest_neighbours_Å": {"Hf–O": 2.06, "Bi–O": 2.08, "K–O": 2.92, "Sr–O": 2.92}, "neighbours": {"K": "12 O at 2.92 Å [KO₁₂ cuboctahedron]", "Sr": "12 O at 2.92 Å [SrO₁₂ cuboctahedron]", "Bi": "6 O at 2.08 Å [BiO₆ octahedron]", "Hf": "6 O at 2.06 Å [HfO₆ octahedron]", "O": "1 Hf at 2.06 Å, 1 Bi at 2.08 Å (Hf–O–Bi 180°), 2 Sr at 2.92 Å and 2 K at 2.92 Å"}, "shortest_distances_of_other_pairs_Å": {"K–Bi": 3.58, "K–Hf": 3.58, "Sr–Bi": 3.58, "Sr–Hf": 3.58}, "lowest_mixture_of_other_formulas": [{"formula": "SrHfO3", "space_group": "Pnma", "share_of_atoms": 0.5, "formation_energy_eV_per_atom": -3.652, "structure_is_from": "the Materials Project"}, {"formula": "KBiO3", "space_group": "R-3", "share_of_atoms": 0.5, "formation_energy_eV_per_atom": -1.29, "structure_is_by_analogy": true}], "energy_above_that_mixture_meV_per_atom": 22}, "structure": {"cell": {"a": 8.269}, "sites": [["K", "4a", 0, 0, 0], ["Sr", "4b", 0.5, 0.5, 0.5], ["Bi", "4c", 0.25, 0.25, 0.25], ["Hf", "4d", 0.75, 0.75, 0.75], ["O", "24g", 0.5011, 0.25, 0.25]], "relaxed_in": "r²SCAN", "before_relaxation": {"source": "a calculated one from the Materials Project", "space_group": "F-43m", "cell": {"a": 8.368}, "sites": [["K", "4a", 0, 0, 0], ["Sr", "4b", 0.5, 0.5, 0.5], ["Bi", "4c", 0.25, 0.25, 0.25], ["Hf", "4d", 0.75, 0.75, 0.75], ["O", "24g", 0.5029, 0.25, 0.25]]}}, "notes_on_the_results": {"notes": ["Through its 12 O, Sr shares faces with 4 Bi and 4 Hf, and corners with 12 Sr. Through its 6 O, Bi shares faces with 4 Sr, and corners with 6 Hf. Through its 6 O, Hf shares faces with 4 Sr, and corners with 6 Bi. That count leaves out K.", "The formation energy is relative to bcc K, fcc Sr (ferromagnetic in r²SCAN, unlike the real metal; the moments lower that metal by about 8 meV per Sr atom), rhombohedral Bi, hcp Hf and O₂ molecules.", "No moments survive from a start with parallel spins.", "The band gap is indirect, from Γ to X. The least direct gap lies at X."]}, "run_times": {"relaxation_and_ground_state": ["The learned potential PET-MAD, first guess at the structure, which DFT may not use (10 atoms): 16 s on 4 vCPUs (AMD EPYC).", "r²SCAN single point, 3 runs (10 atoms): from 3 s (4×4×4 k-mesh) to 10 s (7×7×7 k-mesh) on 4 vCPUs (Intel Xeon 6975P-C), summing to 18 s.", "r²SCAN relaxation (10 atoms, 4×4×4 k-mesh, 4 steps): 10 s on 4 vCPUs (Intel Xeon 6975P-C).", "r²SCAN single point with band energies, 2 runs (10 atoms, 4×4×4 k-mesh): 13 s (bands at 12 k-points) and 15 s (bands at 33 k-points) on 4 vCPUs (Intel Xeon).", "r²SCAN+SOC single point with band energies (10 atoms, 4×4×4 k-mesh, bands at 8 k-points): 15 s on 4 vCPUs (Intel Xeon 6975P-C).", "Together these used 5.8 vCPU-minutes."]}}